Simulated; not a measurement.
{"formula": "HfZrFeGe2", "space_group": "C2/m", "property": "orbital make-up of the electronic states", "method": {"name": "r²SCAN, with Löwdin's projections of the states", "program": "our DFT code", "known_error": "In our tests on 61 crystals, our DFT code and VASP agreed within 0.05 eV on a centre and 1 point on a share nine times in ten, but another choice of orbitals often changes a share by 10 to 60% of itself, and typically moves a centre by 0.1 eV, or by 0.3 for an early metal's d and 0.7 for a metal's p."}, "notes": ["Our DFT code projects the states on free atoms' orbitals, made orthogonal by Löwdin's method, and our own script averages over energy, so counts and shares are approximate.", "A shell's centre is the mean energy of the middle 80% of its filled states, over all its element's atoms, and its marks are the means around their 10% and 90% points. Its count includes its share of the bonds, so a formally empty shell has one too.", "Energies are from the Fermi level, and states are counted down to −12 eV, or −17 for Hf 5d, Zr 4d, Ge 4s and Ge 4p. A shell may have gaps between its marks, so its centre is a mean and needn't be a level. Weight in a distant band can pull a mark far out, and the centre too.", "Densities of states are of both spins, and are converged to about 5%, except beside narrow peaks and in dips. Those at the Fermi level are averaged over about 0.1 eV, so beside a steep edge they take in its tail.", "The rest of the states lies in shells that aren't named, such as most elements' outer s, or in no orbital, as between the atoms. Most metals' empty p shells aren't projected on, so their neighbours' counts and shares take in part of that weight.", "These states are calculated without spin–orbit coupling, which would split Hf 5d.", "The remaining notes are on the crystal's structure and ground state.", "r²SCAN puts the magnetic metals Cr, Fe and Co too low in energy beside many of their compounds, so one that has been made can seem unstable, most of all where that element is among its competing phases.", "A non-collinear magnetic order, of which none was calculated, may be lower.", "r²SCAN can give a metal moments that are too large, or that the real one lacks, and can choose the wrong order."], "caution": "The crystal's structure or ground state is in some doubt; see the notes after the results.", "structure": {"cell": {"a": 10.06, "b": 3.95, "c": 9.691, "beta": 118.1}, "sites": [["Hf", "4i", 0.0064, 0, 0.33], ["Zr", "4i", 0.1873, 0, 0.1007], ["Fe", "4i", 0.2848, 0, 0.6332], ["Ge", "4i", 0.3544, 0, 0.424], ["Ge", "4i", 0.4798, 0, 0.1225]], "relaxed_in": "r²SCAN", "starting_structure": "a calculated one from the Open Quantum Materials Database"}, "values": {"filled_shells": {"Hf 5d": {"electrons_per_atom": 3.1, "centre_eV": -2.66, "lower_mark_eV": -7.4, "upper_mark_eV": -0.6}, "Zr 4d": {"electrons_per_atom": 3.1, "centre_eV": -2.0, "lower_mark_eV": -5.9, "upper_mark_eV": -0.4}, "Fe 3d": {"electrons_per_atom": 6.9, "centre_eV": -2.4, "lower_mark_eV": -4.2, "upper_mark_eV": -0.7}, "Ge 4s": {"electrons_per_atom": 1.3, "centre_eV": -9.56, "lower_mark_eV": -11.3, "upper_mark_eV": -5.8}, "Ge 4p": {"electrons_per_atom": 3.1, "centre_eV": -3.63, "lower_mark_eV": -6.5, "upper_mark_eV": -1.6}}, "states_at_the_fermi_level_per_eV_per_atom": 0.41, "mean_states_per_eV_per_atom_in_ranges_from_the_fermi_level": {"−1.5 to 0 eV": 0.7, "−0.3 to 0 eV": 0.41, "0 to 0.3 eV": 0.45, "0 to 1.5 eV": 0.5}, "shares_at_the_fermi_level_percent": {"Fe 3d": 35, "Zr 4d": 29, "Hf 5d": 22, "Ge 4p": 9, "Ge 4s": 1, "the rest": 5}, "states_at_the_fermi_level_per_eV_per_atom_of_its_element": {"Hf 5d": 0.44, "Zr 4d": 0.59, "Fe 3d": 0.72, "Ge 4s": 0.008, "Ge 4p": 0.092}}, "ground_state": {"method": "r²SCAN", "program": "our DFT code", "energy_above_hull_meV_per_atom": 49, "magnetic_order": "antiferromagnetic"}, "notes_on_the_results": {"notes": ["Within 1.5 eV of the Fermi level the density of states, per eV and atom and averaged over about 0.1 eV, is highest (1.03) at −0.95 eV. Within 1.5 eV of the Fermi level it is lowest (0.38) at +1.40 eV.", "The remaining notes are on the crystal's structure and ground state.", "Against the structure on which the magnetic orders were first compared, the lowest one's relaxation strains the crystal by up to 2.9% and shifts atoms by up to 0.09 Å."]}, "run_times": {"this_property": ["Our DFT code, r²SCAN single point with density of states (20 atoms, 140 k-points, 936-point k-mesh for the density of states, spin-polarised): 4.5 min on 16 vCPUs (AMD EPYC)."]}}